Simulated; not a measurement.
{"formula": "MoZn7", "space_group": "Fm-3m", "property": "Seebeck coefficient against doping and temperature", "of": {"carriers": "electrons"}, "method": {"name": "Boltzmann equation at a constant relaxation time, on HSE06's bands with spin–orbit coupling, as our own script fitted them to its levels and r²SCAN's", "program": "The DFT code and BoltzTraP2 26.3.1", "known_error": "In our tests on five undoped semimetals at 300 K, it had the wrong sign in two, and missed the measured coefficients by 8 to 79 μV/K, while it gave another, Fe₂VAl, a false gap of about 1 eV. In later tests with the DFT code on ScAs and WSi₂, whose bands overlap by over 1 eV, it had the right signs, and missed their small coefficients by up to 7 μV/K. Our only test on a doped crystal whose bands overlap by over 0.1 eV in r²SCAN was Cu₃SbSe₄, which is really a semiconductor, and there it missed measured coefficients by up to 370 μV/K."}, "notes": ["Each mass is that of one parabolic band with as many electrons and the same conductivity or Seebeck coefficient. Those are of the electrons alone, and count the undoped crystal's own among them.", "While one sign of carrier conducts, the coefficient depends on how the relaxation time changes with energy, and not on its length. The second set of values has scattering in proportion to the density of states, which in doped crystals missed measurements by more, nearly always falling short, and sometimes had the wrong sign. Among undoped semimetals it had the measured sign in CoSi, NbP, NbAs, TaAs and ScAs, but on r²SCAN's bands not in Fe₂VAl.", "Doping only moves the Fermi level in the static crystal's bands, which is crude at 10²¹ per cm³. Phonon drag and polarons are left out, and whether the crystal can be so doped or so heated isn't calculated."], "caution": "Some of these results are doubtful; see the notes after them.", "structure": {"cell": {"a": 7.703}, "sites": [["Mo", "4a", 0, 0, 0], ["Zn", "4b", 0.5, 0.5, 0.5], ["Zn", "24d", 0, 0.25, 0.25]], "relaxed_in": "r²SCAN", "starting_structure": "a calculated one from the Materials Project"}, "values": {"net_doping_per_cm3": [1e+18, 1e+19, 1e+20, 1e+21], "seebeck_coefficient_microvolt_per_K": {"300 K": [2, 2, 2, 2], "600 K": [3, 3, 3, 4], "900 K": [4, 4, 4, 5]}, "seebeck_coefficient_with_scattering_by_density_of_states_microvolt_per_K": {"300 K": [8, 8, 8, 9], "600 K": [15, 15, 15, 16], "900 K": [19, 19, 19, 18]}, "conductivity_over_relaxation_time_1e18_per_ohm_m_s": {"300 K": [460, 460, 460, 460], "600 K": [460, 460, 460, 460], "900 K": [460, 460, 460, 460]}, "undoped_seebeck_coefficient_microvolt_per_K": {"300 K": 2, "600 K": 3, "900 K": 4}, "undoped_seebeck_coefficient_with_scattering_by_density_of_states_microvolt_per_K": {"300 K": 8, "600 K": 15, "900 K": 19}, "undoped_conductivity_over_relaxation_time_1e18_per_ohm_m_s": {"300 K": 460, "600 K": 460, "900 K": 460}, "undoped_carriers_of_each_sign_per_cm3": {"300 K": 3.9e+21, "600 K": 3.9e+21, "900 K": 3.9e+21}, "fermi_level_above_the_conduction_band_bottom_eV": {"300 K": [0.98, 0.98, 0.99, 1.04], "600 K": [0.98, 0.98, 0.98, 1.04], "900 K": [0.97, 0.97, 0.98, 1.03]}, "conductivity_mass_in_electron_masses": {"300 K": [0.38, 0.38, 0.38, 0.39], "600 K": [0.38, 0.38, 0.38, 0.39], "900 K": [0.38, 0.38, 0.38, 0.4]}, "seebeck_mass_in_electron_masses": {"300 K": [0.82, 0.82, 0.82, 0.81], "600 K": [0.81, 0.81, 0.81, 0.8], "900 K": [0.8, 0.8, 0.8, 0.79]}, "overlap_of_these_bands_eV": 1.35}, "ground_state": {"method": "r²SCAN", "program": "dft", "energy_above_hull_meV_per_atom": 23, "magnetic_order": "none"}, "notes_on_the_results": {"notes": ["The bands are r²SCAN's, corrected by a fit to HSE06's own levels at 51 k-points. Near the edges the fit misses a point that is left out of it by about 2 meV, on average.", "The bands have an overlap of 1.35 eV, against an overlap of 1.11 eV in r²SCAN with spin–orbit coupling. A narrow gap or an overlap can change much with the method, and these results with it. HSE06 was made self-consistent on a thin k-mesh, which can widen a narrow gap by about 0.05 eV.", "Within 0.3 eV of their bottom, the conduction bands have minima at a point near k = (0.16, 0.16, 0.16) (8 valleys). Here k is in the reciprocal axes of the conventional cell. Valleys with a barrier of under 15 meV between them count as one.", "BoltzTraP2 interpolated the bands from 603 k-points that symmetry leaves distinct, and misses further points in and around the overlap by about 3 meV.", "If the real crystal has a gap, even HSE06 may leave it too narrow or closed, since the structure was relaxed without one, which can move the bonds that set it.", "The undoped crystal's own electrons and holes change the coefficient by 10 μV/K or more up to 10²¹ per cm³ at 300 K, up to 10²¹ at 600 K and up to 10²¹ at 900 K, and the second set's often at heavier doping and lower temperature too. Those values, of which some even have their sign reversed, hang on the overlap, and on giving electrons and holes the same relaxation time.", "The undoped values hang on the overlap, and the coefficient above all on the assumption that electrons and holes have the same relaxation time.", "No doping that was calculated gives the coefficient the carriers' own sign, so they have no power factor."]}, "run_times": {"this_property": ["r²SCAN+SOC single point with band energies, 6 runs (8 atoms, 432 k-points): from 9 s (bands at 20 k-points) to 21 s (bands at 123 k-points) on 16 vCPUs (AMD EPYC), summing to 1.7 min.", "r²SCAN+SOC single point with band energies, 4 runs (8 atoms, 432 k-points): from 13 s (bands at 4 k-points) to 20 s (bands at 8 k-points) on 4 vCPUs (AMD EPYC), summing to 66 s.", "Gaussian-process model of a hybrid's correction to the bands, 3 runs: 3 to 4 s each on 4 vCPUs (AMD EPYC), summing to 11 s.", "HSE06+SOC single point with band energies, 2 runs (8 atoms, 3×3×3 k-mesh, light settings): 6.4 min (bands at 27 k-points) and 7.0 min (bands at 20 k-points) on 16 vCPUs (AMD EPYC).", "BoltzTraP2, band interpolation and Boltzmann transport (8 atoms, 9 bands, 603 irreducible k-points): 33 s on 4 vCPUs (AMD EPYC).", "BoltzTraP2, band interpolation and search for valleys (8 atoms, 9 bands, 603 irreducible k-points): 26 s on 4 vCPUs (AMD EPYC).", "Together these used 4.2 vCPU-hours."]}}